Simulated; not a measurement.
{"formula": "Sr3Sb2", "space_group": "P-3m1", "property": "band gap", "method": {"name": "HSE06, without phonons or spin–orbit coupling, but for the values that name the coupling", "program": "dft", "known_error": "In our tests on 27 semiconductors to which it gave under 1 eV, HSE06 missed the measured gap by 0.2 eV on average."}, "notes": ["The change that spin–orbit coupling makes to the gap is from HSE06 made self-consistent with it."], "caution": "The crystal's structure or ground state is in some doubt; see the notes after the results.", "structure": {"cell": {"a": 5.556, "c": 7.134}, "sites": [["Sr", "1a", 0, 0, 0], ["Sr", "2d", "1/3", "2/3", 0.3134], ["Sb", "2d", "1/3", "2/3", 0.7862]], "relaxed_in": "r²SCAN+rVV10", "starting_structure": "a calculated one from the Alexandria database"}, "values": {"band_gap_eV": 0.97, "gap_type": "indirect", "valence_top_at": "Γ", "conduction_bottom_at": "K", "least_direct_gap_eV": 1.32, "least_direct_gap_at": "Γ", "band_gap_with_spin_orbit_eV": 0.94, "least_direct_gap_with_spin_orbit_eV": 1.28}, "ground_state": {"method": "r²SCAN+rVV10", "program": "dft", "energy_above_hull_meV_per_atom": 26, "band_gap_eV": 0.73, "band_gap_with_spin_orbit_eV": 0.7, "magnetic_order": "none"}, "notes_on_the_results": {"notes": ["The remaining notes are on the crystal's structure and ground state.", "The crystal lies 26 meV per atom above another structure of this formula, one built by analogy with a form of Ca₂CdSb₂, in space group Pnma."]}, "run_times": {"this_property": ["HSE06 single point with band energies (5 atoms, 100 k-points, bands at 2 k-points): 17 s on 16 vCPUs (AMD EPYC).", "HSE06 single point (5 atoms, 18 k-points): 6 s on 16 vCPUs (AMD EPYC).", "HSE06+SOC single point (5 atoms, 18 k-points): 16 s on 16 vCPUs (AMD EPYC).", "Together these used 10 vCPU-minutes."]}}